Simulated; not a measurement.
{"formula": "BaPb", "space_group": "Cmcm", "property": "surface energy and work function", "of": {"face": "(0 0 1)", "termination": "BaPb, with BaPb at 2.43 Å beneath it as cut"}, "method": {"name": "r²SCAN on a slab", "program": "dft", "known_error": "In our r²SCAN tests, work functions were 0.2 eV too low on average and up to 0.7 (37 faces of 16 crystals), and five elements' mean surface energies within 21% of measurement; compounds' are untested."}, "notes": ["The surface stress is rough: in our test on one face of a metal, it went from 0.8 to 1.9 N/m with the mesh and the thickness.", "The cut breaks 11.7 Ba–Pb (3.69 Å), 2.9 Ba–Ba (4.15 Å) and 2.9 Pb–Pb (3.14 Å) bonds per nm², for the two new faces together.", "The slab is bare and stoichiometric. A learned potential (PET-OMat) chose its cut and starting positions, from which r²SCAN relaxed it. A reconstruction may have been missed, and no other thickness was tried.", "The values leave out spin–orbit coupling."], "values": {"surface_energy_J_per_m2": 0.5, "work_function_eV": 2.95, "tensile_surface_stress_averaged_over_directions_N_per_m": 0.9, "outer_atoms_move_out_from_slab_middle_A": {"Ba": 0.16, "Pb": 0.01}}, "structure": {"cell": {"a": 5.388, "b": 12.736, "c": 4.867}, "sites": [["Ba", "4c", 0, 0.1318, 0.25], ["Pb", "4c", 0, 0.422, 0.25]], "relaxed_in": "r²SCAN", "starting_structure": "a calculated one from the Materials Project", "slab": {"atoms": 12, "thickness_A": 14.6, "surface_cell": {"a": 5.39, "b": 6.91, "gamma": 67.1}}}, "ground_state": {"method": "r²SCAN", "program": "dft", "energy_above_hull_meV_per_atom": 0, "magnetic_order": "none"}, "notes_on_the_results": {"notes": ["Another cut of this face gives 0.56 J/m²."]}, "run_times": {"this_property": ["The learned potential PET-OMat, first guess at the structure, which DFT may not use (4 atoms): 11 s on 4 vCPUs (Intel Xeon).", "The learned potential PET-OMat, screening and relaxations of candidate slabs, 3 runs (at most 112 atoms): from 22 s (1 face) to 67 s (13 faces) on 16 vCPUs, summing to 1.9 min.", "r²SCAN relaxation in a fixed cell (8 atoms, 56 k-points, cell with vacuum, 4 steps): 34 s on 4 vCPUs (Intel Xeon 6975P-C).", "r²SCAN relaxation in a fixed cell, 3 runs (cell with vacuum): from 20 s (12 atoms, 49 k-points, 4 steps) to 37 s (24 atoms, 24 k-points, 5 steps) on 16 vCPUs, summing to 92 s.", "r²SCAN single point, 4 runs: from 16 s (4 atoms, 1,452 k-points) to 84 s (4 atoms, 1,344 k-points) on 4 vCPUs, summing to 2.7 min.", "r²SCAN single point, 4 runs: from 18 s (12 atoms, 121 k-points, cell with vacuum) to 55 s (24 atoms, 48 k-points, cell with vacuum) on 16 vCPUs, summing to 2.1 min.", "r²SCAN single point with band energies (24 atoms, 48 k-points, bands at 17 k-points, cell with vacuum): 2.8 min on 16 vCPUs (Intel Xeon).", "Together these used 2.5 vCPU-hours.", "These runs were for 4 cuts of its faces together."]}}